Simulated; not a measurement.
{"material": "Rh on InAlAs₂(001)", "family": "semiconductors under one contact", "design": {"semiconductor": "InAlAs2", "face": "(001)", "contact": "Rh"}, "name": "Rh on InAlAs₂(001)", "semiconductor": "InAlAs2", "semiconductor_face": "(001)", "contact": "Rh", "contact_structure": "fcc", "contact_space_group": "Fm-3m", "spin": "none, so any magnetic order is left out", "terminating_element": null, "segregated_element": null, "method": "Periodic cells of alternating semiconductor and contact, each with two interfaces and its own orientation of the contact, which takes the strain. The learned potential PET-MAD chose each cell's endings and arrangement. Our DFT code then relaxed all but the semiconductor's middle in r²SCAN (PAW, 480 eV). A barrier joins r²SCAN's Fermi level to the bulk's HSE06 band edges through the electrostatic potential in that middle, with spin–orbit coupling in the valence edge. It and the interface energy are means of the cell's two interfaces. The interface energy is against the bulk semiconductor and the strained contact, whose strain energy is the learned potential's, at the chemical potentials given, which are in the middle of any range that is left free, and against the pure element for any added atoms. That with no reservoir has each cell at the potentials that favour it least, of those that the two crystals allow with the difference between the two mixed elements held as given. A relaxation has settled once its forces are under 0.12 eV/Å and the next step promises under 0.03 eV, or once they are under 0.35 eV/Å and two steps have gained under 0.03 eV.", "check_against_measurements": {"summary": "The calculated electron barriers were compared with 84 published values, for cleanly laid metals and a few silicides on 16 semiconductors, and their difference between two semiconductors under one contact was 0.42 eV off (root mean square), or 0.38 eV without two partly finished cases. Diamond, SiC, GaN and ZnO were then set aside, as their barriers had been 0.6 to 1.2 eV off in separate checks of changing the contact, and on the other eleven it was 0.30 eV off, against 0.58 eV for predicting none, with barriers that were 0.16 eV too low on average, and nearly 0.4 eV on ZnS, ZnTe and CdTe. The difference between two contacts on one III–V crystal was worse than predicting none, and so was that between two nitrides or other such compounds on Si or Ge. On Ge, counting a later comparison, six of the seven contacts that were calculated under 0.35 eV measure 0.49 to 0.60. The ordered alloys, InAs, GaSb, AlSb, AlP, BP, BAs, BeTe, CdSe, the polar faces of CdS, compound contacts on any of these but Si and Ge, hole barriers, interface energies and the effect of changing the face are unchecked.", "properties": {"electron barrier": {"bar": "missed, with an error in a change of 0.42 eV, against a bar of 0.40 and 1.50 for predicting no change, once two partly finished cases are counted", "least_change_taken_as_resolved": "0.45 eV"}}, "failed": {"a barrier's change between two contacts on one III–V crystal": "an error in a change of 0.22 eV, against a bar of 0.40 and 0.17 for predicting no change", "a barrier's change between two nitrides or other such compounds on Si or Ge": "an error in a change of 0.36 eV, against a bar of 0.40 and 0.26 for predicting no change"}}, "notes": ["arsenic's chemical potential is against its layers as r²SCAN relaxed them, which lie much further apart than in grey arsenic", "every interface is clean and at 0 K; the search lets the outer 3 to 4 Å of each crystal mix, which for a reactive metal can take up most or all of the contact, as that may be only 11 Å thick", "the search is short and can miss the lowest arrangement, and the barriers have no image lowering or band bending", "the k-mesh is shifted to leave out the zone's centre, so states at a band's very edge aren't sampled; a negative barrier means that the Fermi level lies in the band, and its size is rough", "VASP supplied the band edges' small steps from the k-mesh to the true extrema, and the spin–orbit shift", "the two mixed elements' chemical potentials differ as the energies of formation of InAs and AlAs do, or as nearly as the contact allows", "InAlAs₂ is an ordered crystal, which stands for the alloy with equal parts"], "caution": "Some of these results are doubtful; see the notes after them.", "electron_barrier_eV": 0.82, "hole_barrier_eV": 0.54, "hse06_band_gap_eV": 1.36, "interface_energy_J_per_m2": -0.39, "interface_energy_with_no_reservoir_J_per_m2": -0.26, "values_are": "means over the cells", "cells_without_a_result": 0, "barrier_standard_error_eV": 0.22, "barrier_standard_error_is": "from the difference between a cell's two interfaces", "chemical_potentials_against_the_elements_eV": {"In": -0.37, "Al": -0.85, "As": -0.37, "Rh": 0.0}, "cells": [{"contact_face": "(100)", "contact_strains_percent": [3.1, 3.1], "area_angstrom2": 69.1, "formula": "Al20As33In16Rh64", "electron_barrier_eV": 0.82, "hole_barrier_eV": 0.54, "interface_energy_J_per_m2": -0.39, "rough_electron_barriers_at_the_semiconductors_upper_and_lower_faces_from_the_field_in_its_middle_eV": [1.04, 0.6], "depth_of_the_deepest_atom_whose_bonding_differs_from_the_bulks_angstrom": 4.4, "k_mesh": [4, 4, 1], "largest_force_eV_per_angstrom": 0.081, "relaxation_settled": true, "thickest_mixed_layer_angstrom": 2.5, "contact_atoms": 64, "contact_atoms_over_3.6_angstrom_from_the_semiconductors": 24, "structure_from_the_learned_potential": {"lattice_angstrom": [[8.311, 0.0, 0.0], [0.0, 8.311, 0.0], [3.987, -0.38, 36.991]], "species": ["Rh", "Rh", "Rh", "Rh", "Rh", "Rh", "Rh", "Rh", "Rh", "Al", "Al", "Al", "Rh", "Rh", "Rh", "Rh", "Rh", "Rh", "Rh", "As", "Al", "As", "As", "As", "Rh", "Rh", "As", "In", "In", "In", "In", "As", "As", "As", "As", "Al", "Al", "Al", "Al", "As", "As", "As", "As", "In", "In", "In", "In", "As", "As", "As", "As", "Al", "Al", "Al", "Al", "As", "As", "As", "As", "In", "In", "In", "In", "As", "As", "As", "As", "Al", "Al", "Al", "Al", "As", "As", "As", "As", "In", "In", "In", "In", "As", "As", "As", "As", "Rh", "Rh", "Rh", "Rh", "Al", "Rh", "Rh", "Rh", "Al", "Rh", "Al", "Rh", "Al", "Rh", "Rh", "Rh", "Rh", "Rh", "Rh", "Rh", "Rh", "Rh", "Rh", "Rh", "Rh", "Rh", "Rh", "Rh", "Rh", "Rh", "Rh", "Rh", "Rh", "Rh", "Rh", "Rh", "Rh", "Rh", "Rh", "Rh", "Rh", "Rh", "Rh", "Rh", "Rh", "Rh", "Rh", "Rh", "Rh", "Rh"], "cartesian_positions_angstrom": [[7.713, 3.497, -16.277], [4.842, 3.552, -16.271], [2.112, 3.536, -16.229], [2.098, 6.388, -16.201], [7.688, 6.368, -16.207], [4.808, 0.853, -16.172], [7.647, 0.801, -16.161], [2.106, 0.795, -16.142], [4.893, 6.303, -16.138], [6.442, 4.765, -14.684], [3.418, 4.975, -14.546], [6.118, 7.749, -14.522], [6.183, 2.214, -14.316], [0.763, 4.974, -14.311], [0.683, 2.269, -14.235], [3.425, 7.702, -14.205], [0.628, 7.726, -14.173], [3.506, 2.323, -14.165], [5.32, 5.857, -12.836], [2.111, 0.948, -12.758], [7.578, 0.888, -12.8], [7.772, 6.198, -12.641], [5.046, 3.379, -12.468], [0.444, 3.705, -12.284], [5.304, 0.357, -12.268], [2.78, 4.371, -12.172], [3.334, 6.861, -12.004], [6.036, 6.817, -10.337], [2.29, 2.397, -10.31], [6.241, 1.801, -10.223], [2.056, 5.717, -9.93], [0.095, 2.106, -8.74], [8.158, 6.283, -8.694], [4.216, 2.051, -8.556], [4.202, 6.214, -8.485], [0.028, 0.04, -7.311], [-0.051, 4.173, -7.321], [4.14, 8.296, -7.193], [4.192, 4.132, -7.198], [6.266, 0.008, -5.92], [6.259, 4.142, -5.882], [2.056, 0.004, -5.898], [2.046, 4.16, -5.944], [6.233, 6.233, -4.298], [6.233, 2.078, -4.298], [2.078, 6.233, -4.298], [2.078, 2.078, -4.298], [0.0, 6.233, -2.695], [0.0, 2.078, -2.695], [4.156, 6.233, -2.695], [4.156, 2.078, -2.695], [0.0, 0.0, -1.348], [0.0, 4.156, -1.348], [4.156, 8.311, -1.348], [4.156, 4.156, -1.348], [6.233, 0.0, 0.0], [6.233, 4.156, 0.0], [2.078, 0.0, 0.0], [2.078, 4.156, 0.0], [6.233, 6.233, 1.603], [6.233, 2.078, 1.603], [2.078, 6.233, 1.603], [2.078, 2.078, 1.603], [0.0, 6.233, 3.206], [0.0, 2.078, 3.206], [4.156, 6.233, 3.206], [4.156, 2.078, 3.206], [0.0, 0.0, 4.554], [0.0, 4.156, 4.554], [4.156, 8.311, 4.554], [4.156, 4.156, 4.554], [6.23, 0.102, 5.905], [6.241, 4.138, 5.953], [2.072, -0.023, 5.885], [2.081, 4.063, 5.87], [5.718, 6.324, 7.395], [2.257, 6.144, 7.472], [2.141, 2.016, 7.624], [6.52, 2.098, 7.758], [8.382, 4.22, 9.017], [0.4, 7.755, 9.214], [3.913, 0.375, 9.272], [4.617, 3.593, 9.418], [4.019, 6.187, 9.418], [6.282, 0.052, 9.66], [0.262, 1.846, 9.634], [2.294, 3.776, 9.89], [6.299, 5.869, 10.482], [2.206, 8.194, 10.875], [4.445, 1.778, 11.291], [8.058, 4.365, 11.34], [2.04, 5.734, 11.363], [8.031, 7.228, 11.476], [7.115, 1.73, 11.574], [4.551, 4.544, 11.6], [1.826, 2.174, 11.702], [4.623, 7.349, 11.727], [6.248, 5.9, 13.238], [6.1, 3.196, 13.327], [0.585, 0.497, 13.354], [6.108, 0.389, 13.351], [3.277, 0.438, 13.434], [3.321, 3.184, 13.473], [0.613, 5.876, 13.494], [3.295, 5.956, 13.5], [0.552, 3.187, 13.55], [4.728, 7.331, 15.236], [4.74, 4.608, 15.267], [4.749, 1.79, 15.21], [1.925, 7.358, 15.247], [1.97, 4.537, 15.306], [1.95, 1.776, 15.274], [7.468, 7.34, 15.188], [7.416, 4.592, 15.261], [7.472, 1.781, 15.217], [3.32, 5.973, 17.098], [3.353, 3.17, 17.115], [3.34, 0.405, 17.104], [0.54, 5.966, 17.117], [0.544, 3.184, 17.141], [0.548, 0.406, 17.104], [6.101, 5.985, 17.079], [6.095, 3.19, 17.092], [6.122, 0.398, 17.06], [1.952, 4.597, 18.96], [1.981, 1.764, 18.955], [1.951, 7.363, 18.978], [7.451, 4.579, 18.958], [7.44, 1.77, 18.912], [7.487, 7.364, 18.985], [4.737, 4.577, 18.956], [4.757, 1.74, 18.899], [4.737, 7.379, 18.943]]}, "structure_relaxed_in_r2scan": {"lattice_angstrom": [[8.311, 0.0, 0.0], [0.0, 8.311, 0.0], [3.981, -0.414, 37.052]], "species": ["Rh", "Rh", "Rh", "Rh", "Rh", "Rh", "Rh", "Rh", "Rh", "Al", "Al", "Al", "Rh", "Rh", "Rh", "Rh", "Rh", "Rh", "Rh", "As", "Al", "As", "As", "As", "Rh", "Rh", "As", "In", "In", "In", "In", "As", "As", "As", "As", "Al", "Al", "Al", "Al", "As", "As", "As", "As", "In", "In", "In", "In", "As", "As", "As", "As", "Al", "Al", "Al", "Al", "As", "As", "As", "As", "In", "In", "In", "In", "As", "As", "As", "As", "Al", "Al", "Al", "Al", "As", "As", "As", "As", "In", "In", "In", "In", "As", "As", "As", "As", "Rh", "Rh", "Rh", "Rh", "Al", "Rh", "Rh", "Rh", "Al", "Rh", "Al", "Rh", "Al", "Rh", "Rh", "Rh", "Rh", "Rh", "Rh", "Rh", "Rh", "Rh", "Rh", "Rh", "Rh", "Rh", "Rh", "Rh", "Rh", "Rh", "Rh", "Rh", "Rh", "Rh", "Rh", "Rh", "Rh", "Rh", "Rh", "Rh", "Rh", "Rh", "Rh", "Rh", "Rh", "Rh", "Rh", "Rh", "Rh", "Rh"], "cartesian_positions_angstrom": [[7.694, 3.525, -16.278], [4.851, 3.583, -16.284], [2.112, 3.585, -16.24], [2.107, 6.391, -16.208], [7.677, 6.379, -16.216], [4.822, 0.859, -16.202], [7.636, 0.815, -16.183], [2.106, 0.826, -16.146], [4.896, 6.329, -16.176], [6.412, 4.798, -14.682], [3.439, 5.021, -14.559], [6.148, 7.744, -14.54], [6.184, 2.193, -14.333], [0.775, 4.965, -14.351], [0.672, 2.255, -14.261], [3.477, 7.772, -14.237], [0.635, 7.728, -14.165], [3.494, 2.36, -14.216], [5.333, 5.834, -12.77], [2.144, 0.964, -12.782], [7.577, 0.886, -12.784], [7.778, 6.166, -12.671], [5.091, 3.357, -12.476], [0.475, 3.7, -12.294], [5.337, 0.299, -12.248], [2.802, 4.362, -12.216], [3.312, 6.865, -12.037], [6.025, 6.768, -10.318], [2.293, 2.423, -10.307], [6.213, 1.843, -10.249], [2.067, 5.694, -9.964], [0.076, 2.107, -8.753], [8.164, 6.274, -8.716], [4.205, 2.04, -8.547], [4.176, 6.205, -8.486], [0.021, 0.037, -7.322], [-0.053, 4.165, -7.326], [4.131, 8.287, -7.186], [4.183, 4.122, -7.191], [6.262, 0.006, -5.917], [6.256, 4.142, -5.88], [2.044, 0.004, -5.893], [2.04, 4.159, -5.933], [6.233, 6.233, -4.298], [6.233, 2.078, -4.298], [2.078, 6.233, -4.298], [2.078, 2.078, -4.298], [0.0, 6.233, -2.695], [0.0, 2.078, -2.695], [4.156, 6.233, -2.695], [4.156, 2.078, -2.695], [0.0, 0.0, -1.348], [0.0, 4.156, -1.348], [4.156, 8.311, -1.348], [4.156, 4.156, -1.348], [6.233, 0.0, 0.0], [6.233, 4.156, 0.0], [2.078, 0.0, 0.0], [2.078, 4.156, 0.0], [6.233, 6.233, 1.603], [6.233, 2.078, 1.603], [2.078, 6.233, 1.603], [2.078, 2.078, 1.603], [0.0, 6.233, 3.206], [0.0, 2.078, 3.206], [4.156, 6.233, 3.206], [4.156, 2.078, 3.206], [0.0, 0.0, 4.554], [0.0, 4.156, 4.554], [4.156, 8.311, 4.554], [4.156, 4.156, 4.554], [6.238, 0.077, 5.904], [6.236, 4.085, 5.947], [2.075, -0.01, 5.911], [2.081, 4.1, 5.872], [5.788, 6.277, 7.402], [2.239, 6.166, 7.52], [2.154, 2.05, 7.621], [6.52, 2.045, 7.765], [8.274, 4.293, 8.99], [0.345, 7.83, 9.224], [3.989, 0.439, 9.264], [4.582, 3.708, 9.367], [4.072, 6.254, 9.411], [6.31, 0.158, 9.821], [0.289, 1.939, 9.596], [2.246, 3.962, 9.773], [6.299, 5.839, 10.57], [2.216, 8.33, 10.829], [4.493, 1.739, 11.428], [8.151, 4.411, 11.359], [2.064, 5.855, 11.352], [8.079, 7.218, 11.501], [7.235, 1.788, 11.629], [4.438, 4.556, 11.58], [1.883, 2.338, 11.623], [4.569, 7.348, 11.734], [6.215, 5.907, 13.26], [6.075, 3.185, 13.324], [0.581, 0.497, 13.388], [6.127, 0.398, 13.341], [3.231, 0.436, 13.423], [3.305, 3.164, 13.506], [0.629, 5.865, 13.512], [3.258, 5.931, 13.544], [0.559, 3.163, 13.544], [4.723, 7.326, 15.23], [4.74, 4.595, 15.263], [4.736, 1.761, 15.232], [1.93, 7.365, 15.293], [1.947, 4.532, 15.348], [1.945, 1.765, 15.306], [7.463, 7.333, 15.198], [7.427, 4.58, 15.257], [7.455, 1.773, 15.232], [3.316, 5.95, 17.131], [3.352, 3.169, 17.147], [3.34, 0.399, 17.138], [0.538, 5.951, 17.153], [0.53, 3.164, 17.17], [0.537, 0.399, 17.13], [6.107, 5.974, 17.11], [6.098, 3.168, 17.107], [6.11, 0.387, 17.087], [1.953, 4.574, 18.995], [1.963, 1.748, 18.991], [1.935, 7.344, 19.016], [7.441, 4.562, 18.991], [7.442, 1.762, 18.966], [7.462, 7.354, 19.007], [4.738, 4.572, 18.986], [4.742, 1.742, 18.959], [4.73, 7.365, 18.984]]}}], "notes_on_the_results": {"notes": ["in its cell the two crystals have mixed, so the interface isn't abrupt: the barrier there is that of the mixed layer found, and not of the contact's own crystal and face, and the interface energy includes the heat of that reaction, as far as this thin cell and short search let it go", "the search could add or remove atoms at the chemical potentials given, as if from a reservoir, and the interface energy includes what that gained; had the two crystals been their only source, with pure elements left over or the alloy's proportions shifted, the same cells would give −0.26 J/m², or less if those elements reacted in turn", "along (001) this ordered alloy is a stack of pure planes, and the search tried only three of each face's four endings, so which parent compound's layer meets the contact, and a surplus of up to a plane, may come from that limit or from only a slight preference"]}, "run_times": ["structure search with the learned potential PET-MAD, 8 runs (130 to 193 atoms): 531 to 1,009 s each on 16 vCPUs (AMD EPYC, Intel Xeon).", "r²SCAN relaxation in our DFT code (133 atoms): 488 s on 16 vCPUs (Intel Xeon).", "r²SCAN single point in our DFT code (133 atoms): 2,541 s on 16 vCPUs (AMD EPYC)."]}